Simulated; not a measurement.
{"formula": "LiMgGaF6", "space_group": "P4_2nm", "property": "Bader charges", "method": {"name": "r²SCAN, with Bader's analysis of the density", "program": "our DFT code", "known_error": "In our tests on over 100 crystals, our DFT code's and VASP's mean charges of an element differed by 0.01 e in the median, and by about 0.3 e at most, in perchlorates, where our DFT code's match a calculation with all the electrons."}, "notes": ["A Bader charge is not an oxidation state: in a salt it's usually smaller, and in an alloy it also counts how the atoms share the space.", "Our own script averages the atoms' charges, and gives any maximum of the density on a bond between two like atoms of a non-metal or metalloid to those atoms.", "The remaining notes are on the crystal's structure and ground state.", "The gap of a halide in r²SCAN is typically 25 to 35% too narrow, by our tests."], "values": {"mean_charges_e": {"Li": 0.92, "Mg": 1.8, "Ga": 2.21, "F": -0.82}, "mean_basin_volumes_Å3": {"Li": 2.9, "Mg": 4.5, "Ga": 6.5, "F": 13.4}}, "structure": {"cell": {"a": 4.594, "c": 8.95}, "sites": [["Li", "2a", 0, 0, 0], ["Mg", "2a", 0, 0, 0.3302], ["Ga", "2a", 0, 0, 0.6666], ["F", "4c", 0.1915, 0.1915, 0.5059], ["F", "4c", 0.1959, 0.1959, 0.8231], ["F", "4c", 0.208, 0.208, 0.1688]], "relaxed_in": "r²SCAN", "starting_structure": "a calculated one from the Alexandria database"}, "ground_state": {"method": "r²SCAN", "program": "our DFT code", "energy_above_hull_meV_per_atom": 0, "magnetic_order": "none"}, "run_times": {"this_property": ["Our DFT code, r²SCAN single point with Bader charges (18 atoms, 192 k-points): 51 s on 4 vCPUs (Intel Xeon)."]}}